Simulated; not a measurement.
{"formula": "Ra2LaIrO6", "space_group": "Fm-3m", "property": "Mössbauer parameters", "of": {"nucleus": "193Ir"}, "method": {"name": "r²SCAN", "program": "dft", "known_error": "In our tests its isomer shifts missed 7 measured ones by 0.12 mm/s on average, of a range of 2.5, but none was in an alloy."}, "notes": ["The parameters are for atoms at rest. They are calculated with harder PAW data than usual. Velocities are for the γ ray of 73 keV.", "The hyperfine field rests on the calculated magnetic order, leaves out its orbital and dipolar parts, which can be as large, and isn't given as a value. It has hardly been tested at this nucleus, and may be several times off.", "The isomer shift is against Ir metal, from the density at the nucleus by a straight line that is fitted to the measured shifts of 7 sites. So few sites make the known error itself unsure, and five of them are complex ions, which we calculated in salts of our own choice.", "The values leave out spin–orbit coupling.", "The remaining notes are on the crystal's structure and ground state.", "Nearly all the compounds of Ra from which the hull is built are copies of like elements' compounds, so a missing competing phase is likelier than usual.", "Without a U, r²SCAN can turn an insulating oxide or halide with moments into a metal.", "The magnetic orders were compared without spin–orbit coupling, which is strong on Ir, and can change which is lowest.", "r²SCAN can give a metal moments that are too large, or that the real one lacks, and can choose the wrong order."], "caution": "The crystal's structure or ground state is in some doubt; see the notes after the results.", "values": {"sites": {"Ir": {"isomer_shift_mm_per_s": -0.02, "quadrupole_splitting_mm_per_s": 0, "contact_hyperfine_field_T": null}}}, "structure": {"cell": {"a": 8.655}, "sites": [["Ra", "8c", 0.25, 0.25, 0.25], ["La", "4a", 0, 0, 0], ["Ir", "4b", 0.5, 0.5, 0.5], ["O", "24e", 0.2723, 0, 0]], "relaxed_in": "r²SCAN", "starting_structure": "a guess, made by putting other elements into another crystal's structure, with its cell estimated from like compounds, by learned potentials and a fit to DFT's volumes"}, "ground_state": {"method": "r²SCAN", "program": "dft", "energy_above_hull_meV_per_atom": 0, "magnetic_order": "ferromagnetic"}, "notes_on_the_results": {"notes": ["At Ir the calculation gives a contact hyperfine field of −63.7 T, counted as positive along the crystal's net spin moment.", "By Löwdin's projections, Ir's d orbitals hold 6.75 electrons. These counts move charge from anions to cations, so they compare only between sites with like neighbours, and to about 0.03 electron.", "The remaining notes are on the crystal's structure and ground state.", "The Ir ions lie on a symmetry axis and, by a rough count from the net moment, may have their d level partly filled. Uniform strains that split it led to no clearly lower state, but no run started from a Jahn–Teller distortion that alternates from ion to ion. So r²SCAN could have missed a gap that needs such a distortion, or an order of the orbitals or charges.", "By the formula's charges, its Ir has four 5d electrons, and in an octahedron spin–orbit coupling usually leaves such an ion with no moment (J = 0). So the real crystal may well have no moments on Ir, and no order of them. In our tests K₂OsBr₆ and Ba₂YIrO₆ kept their moments even with the coupling, though both are really non-magnetic (Warzanowski et al., doi:10.1103/PhysRevB.108.125120, 2023; and Hammerath et al., arXiv:1707.06027, 2017)."]}, "run_times": {"this_property": ["r²SCAN single point with electric field gradients, 2 runs (10 atoms, spin-polarised, 800 eV cutoff): 39 s (11×11×11 k-mesh) and 91 s (14×14×14 k-mesh) on 16 vCPUs (Intel Xeon).", "r²SCAN single point (10 atoms, 8×8×8 k-mesh, spin-polarised): 37 s on 4 vCPUs (Intel Xeon).", "Together these used 37 vCPU-minutes."]}}